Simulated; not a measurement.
{"step": "RhH(PF3)4* → Rh(PF3)4* + H*", "covered_by": "O*, 12 in the cell, or 7.6 a nm²", "face": "Rh(111)", "about": "Part of a network of reactions for the thermal atomic layer deposition of Rh on itself. The slab was cut from the crystal at rev-vdW-DF2's lattice (a = 3.811 Å), and is 6.6 Å thick, with its lowest 50% of atoms held. In rev-vdW-DF2's tests of this slab with Cl, CO and an adatom, a finer k-mesh than the energies' moved an energy of adsorption by up to 0.01 eV (0.6%), a wider cell (where the site was the same) by 0.04 eV (2.1%), and more held layers by 0.06 eV (3.0%), where the percentages are of those energies' mean size. The clean slab has no moment in rev-vdW-DF2, but r²SCAN+rVV10 has a magnetic state that is 3 meV an atom lower, which isn't used.", "method": "Plane-wave PAW DFT in our DFT code. rev-vdW-DF2 made the structures and vibrations, from starts that learned potentials proposed, and r²SCAN+rVV10, optB88-vdW and RPBE are single points on those structures. optB88-vdW is close kin to rev-vdW-DF2, so their agreement shows little. RPBE has no dispersion, so it binds large fragments too weakly, to the slab and to each other. A star marks what is adsorbed. Energies are electronic, with no zero-point energy unless they say so. PET-MAD ran with D3 dispersion. The slab is Rh100, with its lowest 50 atoms held, in a cell of 1.57 nm² by 25 Å, with a dipole correction. Its k-mesh is 2×2 shifted for structures and 3×3 for energies, which are extrapolated from a Gaussian smearing of 0.2 eV. Each energy had a search for lower electronic states. rev-vdW-DF2's also tested for a magnet, and the other methods have spin only where it found one. In a bond or a structure the slab's atoms are marked (s) and the layer's (l), and z is from the slab's highest atom under the layer alone. Atoms count as bonded within 1.22 times the sum of their covalent radii plus 0.1 Å, and hollows of different stacking aren't told apart. Wavenumbers are with the slab held still, so by the reduced mass the stretch of a bond to one of its atoms is too low, by up to about half where that atom is much the lighter. The layer is held still too, so the stretch of a heavy atom's bond to one of its light atoms can be several times too low. The layer's copies are spectators, and whatever the equation names is added to them. Every structure has that same count, which stay whole on the slab but are arranged anew, and its energy is taken against the layer alone, as its own search arranged it, which needn't be the lowest way. What is added can squeeze the spectators into the rest of a small cell, which can cost more than on a wide face at this coverage. Only a metal atom that is added, bare or in a complex, may bond to spectators, and not if one of its ligands is their like. Any other bond to one counts as another species, and so as another step. Whether such a layer would form, or last at a process's temperature, isn't tested here. Each reactant and product is at its lowest found, in a cell of its own with the whole layer. But RhH(PF3)4* was sought by landing the free molecule, so a lower form may lie behind a barrier. A path may pass through such a form, and the values still count from the given one.", "the_layer_alone_in_rev-vdW-DF2": {"copies_by_their_bonds": {"O to 3 Rh": 12}}, "search": "The learned potential PET-MAD began 18 scans and 40 guesses with the bonds half made, tried tops in 64 further arrangements of the spectators, and refined the lowest. Another search began from a low pose of RhH(PF3)4* that DFT had relaxed. DFT tried only the lowest few paths, and a lower one may exist. Moves between sites, of the spectators too, are taken to be faster than the step.", "known_errors": ["Against 15 barriers of small molecules on Ru, Rh, Ir and NiAl, derived from measurements (three are those of functionals that match molecular beams, one of them RPBE), the mean absolute error was 0.41 eV (46% of the mean size) in rev-vdW-DF2, 0.50 (55%) in r²SCAN+rVV10, 0.35 (39%) in optB88-vdW and 0.16 (18%) in RPBE. On average rev-vdW-DF2 put the 7 from the gas 0.56 eV (77%) too low, the 5 splittings on the surface 0.29 eV (31%) too low and the 3 recombinations 0.28 eV (22%) too high. In rev-vdW-DF2, 29 differences between them of over 0.2 eV (0.87 on average) were 58% off, and 86% had the right sign. So rev-vdW-DF2 missed our pass mark (0.2 eV and 25%, with differences under 50% off and 85% right in sign). RPBE met it. Trends between faces are barely tested. No measured case had a halogen, a precursor or a large ligand, or was on Mo or a silicide.", "In all 26 whole reactions that were checked against tabulated enthalpies (of metal halides, carbonyls and RuO₄), all four methods put the way from the gaseous precursor to the film too far uphill, by a mean 1.6 to 1.9 eV a molecule (47% to 57% of the mean size). Their spread doesn't show this error, and how it's shared among the steps is unknown.", "That check is of clean faces. Among spectators only two values were checked, water's binding among O on Ru and CO's barrier to burning among O on Rh (with 0.44 of a layer, against the measured 0.5), and the mean absolute error was 0.18 eV (20% of the mean size) in rev-vdW-DF2, 0.33 (37%) in r²SCAN+rVV10, 0.18 (21%) in optB88-vdW and 0.27 (30%) in RPBE. These are too few for a pass.", "A lower arrangement may exist. A fragment that is no step's reactant has seldom had such a start.", "Of 161 random states and tops on covered faces, a search twice as long from another seed found one lower by over 0.1 eV for 29 (18%), by 1.12 eV at most, and only a higher one for 25. It found one for 1 of the 2 that had none.", "In 14 random cases with no spin in the narrower cells, VASP's r²SCAN+rVV10 gave the saddles' heights over their two ends within 0.008 eV of this program's on average (1.0% of their mean size), and 0.04 eV at worst."], "outcome": "The top is a saddle that was converged on DFT's forces, with a negative curvature along its mode. DFT relaxations from its two sides gave the structures before and after it. Those could stop at 0.05 eV/Å, so either may be a shelf and no true minimum.", "top_above_the_reactants_eV": {"covered": {"rev-vdW-DF2": 0.93, "r²SCAN+rVV10": 0.73, "optB88-vdW": 0.9, "RPBE": 1.64, "range": "0.91 eV, 87% of their mean size (0.20 eV without RPBE)"}}, "top_above_the_free_molecule_eV": {"covered": {"rev-vdW-DF2": 0.28, "r²SCAN+rVV10": -0.14, "optB88-vdW": -0.02, "RPBE": 1.98, "range": "2.12 eV, 350% of their mean size (0.42 eV without RPBE)", "signs": "differ"}, "clean": {"rev-vdW-DF2": -1.82, "r²SCAN+rVV10": -2.88, "optB88-vdW": -1.85, "RPBE": 0.84}}, "rise_of_the_top_from_the_clean_face_eV": {"rev-vdW-DF2": 2.1, "r²SCAN+rVV10": 2.73, "optB88-vdW": 1.83, "RPBE": 1.14, "range": "1.59 eV, 82% of their mean size (0.90 eV without RPBE)", "signs": "agree"}, "rates": {"about": "By transition-state theory, at kT/h over the highest in free energy of the top and the two sides, with no tunnelling, diffusion or count of equivalent paths. Where two fragments meet, a constant is per site, and is to be multiplied by both coverages. The adsorbate's atoms vibrate harmonically on a rigid slab, with imaginary modes and those under 50 cm⁻¹ raised to that, which understates the entropy of what is loosely bound. They leave out the layer's own vibrations and the entropy of its arrangements. The products apart have no energy here, so no rise to them is counted.", "°C": [200, 300, 400], "forward": {"rev-vdW-DF2_zero_point_change_to_the_top_eV": -0.09, "rev-vdW-DF2_prefactor_over_the_top_at_300_°C_per_s": "4.6e+11", "log10_rate_constant_per_s": {"rev-vdW-DF2": [2.7, 4.3, 5.4], "r²SCAN+rVV10": [4.8, 6.0, 6.9], "optB88-vdW": [2.9, 4.5, 5.6], "RPBE": [-4.9, -2.0, 0.1], "range": [9.7, 8.0, 6.8], "range_without_RPBE": [2.1, 1.7, 1.5]}}, "from_the_gas": {"about": "Of an ideal gas that is trapped at every collision, and then either leaves or takes this step, on 15 sites a nm². It assumes a free way to where the path begins, which may be a ready hole in the layer, so the real chance may be orders of magnitude lower.", "collisions_per_site_and_s_at_10_Pa": [3800.0, 3400.0, 3200.0], "log10_chance_per_collision_if_the_way_in_is_free": {"rev-vdW-DF2": [-8.9, -8.3, -7.8], "r²SCAN+rVV10": [-4.4, -4.5, -4.6], "optB88-vdW": [-5.7, -5.7, -5.6], "RPBE": [-27.0, -23.2, -20.5], "range": [22.6, 18.7, 15.9], "range_without_RPBE": [4.5, 3.8, 3.2]}}}, "in_rev-vdW-DF2": {"apart": {"RhH(PF3)4*": "it lies clear of the slab"}, "along_the_path": {"before": {"eV_against_the_top_on_the_structures_mesh": -0.86, "parting_Rh1–H18_Å": 1.61, "bonded": "it lies clear of the slab"}, "top": {"eV_against_the_top_on_the_structures_mesh": 0.0, "parting_Rh1–H18_Å": 2.63, "bonded": "H to 2 Rh"}, "after": {"eV_against_the_top_on_the_structures_mesh": -0.64, "parting_Rh1–H18_Å": 3.76, "bonded": "H to 3 Rh; Rh to a spectator's O"}}, "at_the_top": {"bonds_to_the_slab_Å": {"H18–Rh(s)": [1.76, 1.91]}, "own_bonds_Å": {"Rh1–P3": 2.32, "F2–P3": 1.58, "P3–F4": 1.57, "P3–F5": 1.59, "Rh1–P7": 2.29, "F6–P7": 1.57, "P7–F8": 1.59, "P7–F9": 1.58, "Rh1–P11": 2.18, "F10–P11": 1.56, "P11–F12": 1.57, "P11–F13": 1.56, "Rh1–P15": 2.29, "F14–P15": 1.58, "P15–F16": 1.57, "P15–F17": 1.58}, "bader_charge_e": 0.11, "bader_charges_e": {"Rh1": -0.09, "F2": -0.79, "P3": 2.41, "F4": -0.79, "F5": -0.79, "F6": -0.78, "P7": 2.41, "F8": -0.79, "F9": -0.8, "F10": -0.77, "P11": 2.57, "F12": -0.78, "F13": -0.78, "F14": -0.79, "P15": 2.4, "F16": -0.79, "F17": -0.8}, "work_function_eV": {"the_layer_alone": 6.37, "with_it": 5.87}, "wavenumbers_cm-1": "122i 10 16 29 37 41 57 62 64 70 71 76 89 100 110 112 133 153 157 165 167 175 189 195 201 242 245 282 331 335 345 352 357 359 366 367 467 468 472 503 675 775 786 791 801 806 817 827 834 835 865 876 882 1055", "to_the_nearest_spectators_Å": ["P3–O(l) 2.68", "F9–O(l) 2.90", "F4–O(l) 2.90"], "structure_Å": "Rh1 0.00 0.00 3.81; F2 -2.69 2.11 3.22; P3 -2.20 0.73 3.80; F4 -3.45 -0.16 3.44; F5 -2.64 1.02 5.31; F6 2.18 -2.55 3.85; P7 0.64 -2.19 3.83; F8 0.27 -2.92 5.20; F9 0.13 -3.33 2.87; F10 -0.26 1.33 6.76; P11 -0.01 -0.01 5.99; F12 1.31 -0.47 6.69; F13 -1.03 -0.92 6.74; F14 1.67 2.48 5.08; P15 1.69 1.54 3.81; F16 3.17 1.04 3.97; F17 1.93 2.67 2.73; H18 0.29 0.13 1.20; Rh(s) 0.50 -1.14 -0.01; Rh(s) -0.73 1.21 -0.02; O(l) -2.23 0.49 1.13; O(l) -2.02 -4.26 1.15; O(l) -3.47 -1.93 1.14"}}, "notes": ["RhH(PF3)4* is bound differently on the clean face (Rh to 3 Rh; P to 1 Rh (×3); H to 3 Rh), so the two faces' values are of unlike states.", "The two faces' tops are bound in unlike ways, so their difference includes a change of path.", "Where a top lies below the reactants or the products, the barrier is only the rise to the higher of those.", "In RPBE the reactant lies above the free molecule at this structure, so barriers and rates from that state mean little there."], "doubts": ["Some of these results are doubtful; see the notes after them."], "notes_on_the_results": {"doubts": ["In rev-vdW-DF2 1 of 5 starts of RhH(PF3)4* didn't stay as they were. The lowest of those became RhH(PF3)3* + PF3*, 0.12 eV below the given state, which may be short-lived.", "On PET-MAD 17 of 56 starts of RhH(PF3)4* broke up, so it may split where it reaches the slab, as most of those starts put it in a ready hole in the layer. Its state is only the lowest that stayed whole."]}, "run_times": ["a search for a fragment's layers with the learned potential PET-MAD (133 atoms): 1,316 s on 16 vCPUs (AMD EPYC).", "anneals by molecular dynamics, and relaxations with a learned potential, and not DFT (112 atoms): 91 s on one shared H100.", "relaxations with a learned potential, and not DFT (112 atoms): 1 s on one shared H100.", "rev-vdW-DF2 relaxation of a slab in our DFT code, 4 runs (112 atoms): 83 to 113 s each on 16 vCPUs (AMD EPYC).", "rev-vdW-DF2 single point on a slab in our DFT code, with a search for lower electronic states, 4 runs (112 to 130 atoms): 50 to 1,612 s each on 16 vCPUs (AMD EPYC, Intel Xeon).", "a search for a fragment's poses with the learned potential PET-MAD (118 atoms): 1,886 s on 16 vCPUs (AMD EPYC).", "a search for a step's saddles with the learned potential PET-MAD, 4 runs (118 to 130 atoms): 1,361 to 5,178 s each on 16 vCPUs (AMD EPYC, Intel Xeon).", "a search for a fragment's poses among spectators with the learned potential PET-MAD (130 atoms): 1,528 s on 16 vCPUs (Intel Xeon).", "rev-vdW-DF2 search for a saddle and its ends in our DFT code, with the learned potential PET-MAD choosing the steps, 3 runs (130 atoms): 2,085 to 2,395 s each on 16 vCPUs (Intel Xeon).", "r²SCAN+rVV10 single point on a slab in our DFT code, with a search for lower electronic states, 2 runs (112 to 130 atoms): 305 to 719 s each on 16 vCPUs (AMD EPYC, Intel Xeon).", "optB88-vdW single point on a slab in our DFT code, with a search for lower electronic states, 2 runs (112 to 130 atoms): 109 to 203 s each on 16 vCPUs (AMD EPYC, Intel Xeon).", "RPBE single point on a slab in our DFT code, with a search for lower electronic states, 2 runs (112 to 130 atoms): 99 to 136 s each on 16 vCPUs (AMD EPYC, Intel Xeon).", "rev-vdW-DF2 force constants of an adsorbate by finite differences in our DFT code, 3 runs (130 atoms): 1,806 to 4,372 s each on 16 vCPUs (Intel Xeon)."]}